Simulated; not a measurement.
{"material": "amorphous Si₃N₄", "defect": "Ce in place of Si", "method": "These results are calculated by density functional theory, in the hybrid HSE06 unless a key names another functional. The film is modelled by 6 periodic cells, with no surface, which were chosen from 32 for a low energy, a wide gap and few dangling bonds. First learned NEP potentials quenched them from the melt at about 20 K/ps and a chosen density, with springs against gas molecules, and the learned PET-MAD-S 1.6 annealed those. r²SCAN then aged each by keeping whichever of over 100 local disturbances lowered it, and r²SCAN+rVV10 relaxed it to zero stress. Plain r²SCAN then relaxed its atoms once more. Each site is a random Si atom of a cell. The film only relaxes about the defect, and isn't melted or annealed with it, so an impurity that was there during growth may be bonded otherwise. Our plane-wave PAW DFT code relaxed each charge at fixed volume and spin, first in r²SCAN (500 eV) from distorted starts and from the neighbouring charges' structures, and then in HSE06 (450 eV) from the best of those, at Γ. Spin–orbit coupling and zero-point motion are left out. Charged cells have Kumagai and Oba's correction, and vertical levels that of Gake et al., both in our own code, with the film's dielectric constants from perturbation theory in r²SCAN, at Γ in one to three of its cells.", "known_error": "In our tests, mostly on vacancies, H and main-group guests in oxides and nitrides, a site's thermodynamic level in HSE06 moved by 0.05 eV in VASP at the same structures (root mean square), by 0.2 in a cell four times as large, and by 0.2 with 60% more starts, which moved a mean of six sites by 0.1. Most hardly moved, and a few by 1 eV or more. Those starts moved HSE06's vertical levels by 0.4 eV, and formation energies in both HSE06 and r²SCAN by 0.2, apart from two sites in Si₃N₄. Where we compared them, HSE06's gaps of such cells lay from about 1.5 eV under measured ones (SiO₂ and AlN) to about 1 over (Nb₂O₅), so whether a level near an edge is in a real film's gap isn't settled.", "check_against_measurements": "We found no measured level of an identified defect in an amorphous nitride. In HSE06, eleven vertical levels in amorphous oxides were 0.9 eV from measured absorption, photoemission and detrapping energies (root mean square), which misses our bar of 0.6, though an absorption also has the attraction that these leave out. The error in a change was 1.2 eV, against 2.1 for predicting none. HSE06's thermodynamic levels in two silicate glasses failed against redox potentials in melts: under 80% of pairs were in order, and changes were worse than predicting none. A melt compensates each charge and these cells don't, and the errors follow the defect's charge, by about 1 eV for each unit.", "definitions": "A level is the Fermi level at which two relaxed charges are equal in energy, whatever barrier lies between them. A vertical level keeps the atoms of its first charge, and has no attraction between electron and hole. Each method's edges are its own highest filled and lowest empty levels of the same cell with nothing added. They can be tail states, and they and the film's own traps can lie on the miscoordinated atoms that a fast quench leaves. U is the level at which a charge gains an electron less that at which it loses one. It is given only at sites where every carrier is on or beside the defect, and the spin on the Ce changes in both steps with no bond between anions made or broken, so its mean needn't be the difference of the mean levels. A carrier counts as spread if under about half of it lies in a sphere of 15 atoms' volume. So small a cell can't hold a shallow, hydrogen-like state. A state with no unpaired electron is spin-restricted. Each method has its own state of each charge, which is the lowest that it found, except that one with a spread carrier has to be 0.7 eV lower to count, and one with a carrier trapped elsewhere 0.5 eV. Charges that weren't tried can be lower, as the film itself can trap further carriers. A bond is any contact within 0.45 Å of the covalent radii's sum that no third atom bridges at over 80°. Formation energies have the Fermi level at the method's own valence edge, and exchange atoms with fcc Ce and Si. They leave out what the glass itself gained, where undoing the defect shows a gain. If the Ce held all the change, its formal valence would be the charge plus 4. An atom's spin or share is that in its Voronoi cell.", "charges_tried": ["+1", "0", "−1"], "site": "3 of 6", "place_angstrom": [5.61, 5.08, 0.93], "bonds_of_the_Si_that_was_there_in_r2scan": "N at 1.71, N at 1.77, N at 1.78, N at 1.80 Å", "the_host_cells_atoms_by_number_of_bonds_in_r2scan": {"N": {"2": 2, "3": 58, "4": 4}, "Si": {"4": 46, "5": 2}}, "structure_before_relaxing_made_from_the_r2scan_host": {"lattice_angstrom": [[10.363, -0.041, -0.136], [-0.044, 10.863, -0.003], [-0.137, -0.004, 10.615]], "positions_angstrom": {"N1": [3.04, 2.51, 8.43], "N2": [-0.09, 9.05, 1.24], "N3": [1.96, 9.87, 6.26], "N4": [-0.07, 11.38, 4.75], "N5": [0.28, 3.41, 8.57], "N6": [6.81, 1.57, 6.49], "N7": [0.49, 6.35, 8.91], "N8": [5.92, 7.85, 3.99], "N9": [4.31, 0.57, 6.84], "N10": [3.05, 3.86, 4.14], "N11": [4.93, 1.54, 4.39], "N12": [10.06, 4.34, 0.41], "N13": [9.51, 6.53, 1.94], "N14": [2.11, 1.58, 4.83], "N15": [7.26, 5.48, 0.38], "N16": [8.99, 7.84, 4.51], "N17": [4.69, 0.67, 9.92], "N18": [4.78, 9.0, 10.05], "N19": [0.64, 0.8, 7.42], "N20": [9.69, 5.72, 6.24], "N21": [2.15, 7.24, 5.91], "N22": [6.83, 2.34, 9.8], "N23": [4.6, 6.34, 0.4], "N24": [0.63, 3.12, 2.92], "N25": [9.13, 1.8, 0.97], "N26": [2.05, 4.66, 6.71], "N27": [8.69, 7.51, 9.84], "N28": [7.23, 5.23, 6.66], "N29": [8.1, 3.93, 2.38], "N30": [4.66, 8.51, 6.81], "N31": [4.69, 3.41, 6.43], "N32": [3.4, 6.92, 8.5], "N33": [0.88, 5.75, 4.14], "N34": [4.54, 5.79, 5.53], "N35": [4.69, 3.61, 0.44], "N36": [1.81, 2.39, 0.62], "N37": [10.05, 8.76, 7.19], "N38": [7.55, 8.2, 1.79], "N39": [2.55, 10.18, 0.77], "N40": [6.65, 3.65, 4.76], "N41": [8.69, -0.62, 2.88], "N42": [6.31, 1.79, 1.8], "N43": [3.6, 1.41, 2.37], "N44": [8.1, 1.71, 3.92], "N45": [7.56, 7.81, 6.54], "N46": [8.73, 0.95, 8.56], "N47": [0.87, 8.62, 3.64], "N48": [9.04, 2.95, 6.47], "N49": [3.75, 7.38, 2.89], "N50": [0.96, 0.48, 2.42], "N51": [7.62, 5.99, 4.08], "N52": [3.59, 9.48, 4.52], "N53": [2.67, 10.45, 8.66], "N54": [5.63, 10.14, 2.57], "N55": [8.56, 5.0, 8.76], "N56": [6.17, 7.05, 8.76], "N57": [2.23, 7.42, 0.35], "N58": [7.39, 10.55, 0.2], "N59": [5.56, 5.2, 2.7], "N60": [2.22, 4.71, 9.71], "N61": [8.18, 10.38, 5.86], "N62": [0.71, 9.08, 9.41], "N63": [2.53, 4.99, 1.76], "N64": [6.62, 9.94, 8.14], "Si65": [9.86, 1.98, 7.73], "Si66": [3.51, 10.14, 10.1], "Si67": [7.54, 6.21, 9.46], "Si68": [3.42, 2.16, 3.93], "Si69": [7.61, 0.29, 7.33], "Si70": [-0.07, 7.1, 3.56], "Si71": [3.61, 1.02, 8.36], "Si72": [1.25, 0.56, 5.87], "Si73": [4.93, 6.43, 3.76], "Si74": [6.28, 8.32, 7.52], "Si75": [5.98, 10.22, 9.72], "Si76": [1.0, 5.84, 5.91], "Si77": [5.22, 0.94, 2.8], "Si78": [3.81, 9.92, 6.21], "Si79": [7.52, 7.58, 3.44], "Si80": [2.05, 8.69, 4.9], "Si81": [8.7, 0.21, 4.36], "Si82": [7.75, 2.52, 5.39], "Si83": [1.98, 3.71, 8.28], "Si84": [2.07, 6.41, 9.5], "Si85": [8.74, 4.54, 7.14], "Si86": [10.15, 4.77, 9.37], "Si87": [2.92, 3.82, 0.46], "Si88": [9.01, 7.86, 0.9], "Si89": [2.27, 0.89, 1.43], "Si90": [0.0, 9.91, 2.71], "Si91": [6.99, 4.6, 3.44], "Si92": [0.8, 1.6, 3.7], "Si93": [5.21, 1.77, 6.05], "Si94": [1.71, 4.5, 3.22], "Si95": [7.26, 9.9, 1.81], "Si96": [1.07, 9.98, 7.97], "Si97": [3.63, 7.11, 6.8], "Si98": [0.2, 2.86, 1.2], "Si99": [5.88, 4.57, 6.0], "Si100": [3.42, 4.32, 5.73], "Si101": [7.94, 2.22, 2.23], "Si102": [5.66, 2.2, 0.15], "Si103": [3.22, 6.58, 1.46], "Si104": [8.75, 5.05, 1.27], "Si105": [8.83, 8.81, 6.04], "Si106": [4.71, 7.31, 9.63], "Si107": [1.38, 8.93, 0.37], "Si108": [10.0, 7.84, 8.69], "Si109": [8.15, 6.4, 5.68], "Si110": [8.03, 1.26, 10.16], "Si111": [4.7, 8.87, 3.36], "Ce112": [5.61, 5.08, 0.93]}}, "gap_in_hse06_ev": 4.19, "gap_in_r2scan_ev": 3.3, "levels": [{"charges": "+1/0", "above_valence_edge_in_hse06_ev": 0.1, "below_conduction_edge_in_hse06_ev": 4.08, "above_valence_edge_in_r2scan_ev": -0.44, "notes_on_hse06": ["Here the spin changes on the atoms beside the Ce, and hardly on the Ce itself."]}, {"charges": "0/−1", "above_valence_edge_in_hse06_ev": 1.98, "below_conduction_edge_in_hse06_ev": 2.21, "above_valence_edge_in_r2scan_ev": 1.79}], "vertical_levels": [{"from_charge": "+1", "to_charge": "0", "above_valence_edge_in_hse06_ev": 1.07, "below_conduction_edge_in_hse06_ev": 3.12}, {"from_charge": "0", "to_charge": "−1", "above_valence_edge_in_hse06_ev": 3.03, "below_conduction_edge_in_hse06_ev": 1.16}, {"from_charge": "−1", "to_charge": "0", "above_valence_edge_in_hse06_ev": 1.06, "below_conduction_edge_in_hse06_ev": 3.13}], "states_in_hse06": [{"charge": "+1", "unpaired_electrons": 1, "carriers": "on or beside the defect", "lowest_of_the_charges_tried_at_fermi_levels": "below 0.10 eV", "formation_energy_in_r2scan_ev": -0.1, "correction_included_in_hse06_ev": 0.49, "bonds_of_the_added_Ce": "N at 2.15, N at 2.15, N at 2.20, N at 2.23, N at 2.65, N at 2.78, N at 3.03 Å", "atoms_with_most_spin": [{"atom": "N22", "spin": 0.8, "from_the_added_atom_angstrom": 2.8, "bonds": "Si at 1.73, Si at 1.76, Ce at 2.78 Å"}], "other_minima": [{"uncorrected_energy_over_this_in_hse06_ev": 0.09, "unpaired_electrons": 1, "carriers": "some trapped elsewhere in the film"}, {"uncorrected_energy_over_this_in_hse06_ev": 0.43, "unpaired_electrons": 1, "carriers": "some trapped elsewhere in the film"}], "unpaired_electrons_tried_in_either_method": [1], "starts": {"HSE06": 3, "r²SCAN": 14}, "largest_force_ev_per_angstrom": 0.037, "relaxed_positions_of_atoms_that_moved_over_0.15_angstrom": {"N1": [2.97, 2.46, 8.3], "N15": [7.64, 5.78, 0.37], "N17": [4.73, 0.56, 9.81], "N22": [6.78, 2.43, 10.1], "N27": [8.74, 7.68, 9.75], "N29": [7.96, 3.98, 2.27], "N35": [4.32, 3.16, 0.27], "N36": [1.68, 2.3, 0.61], "N46": [8.59, 1.04, 8.59], "N59": [5.49, 5.17, 2.93], "Si67": [7.7, 6.34, 9.4], "Si87": [2.73, 3.72, 0.44], "Si102": [5.41, 1.92, 0.16], "Si104": [8.9, 5.13, 1.31], "Ce112": [5.86, 4.64, 0.8]}}, {"charge": "0", "unpaired_electrons": 0, "lowest_of_the_charges_tried_at_fermi_levels": "above 0.10 eV and below 1.98 eV", "formation_energy_in_r2scan_ev": -0.54, "bonds_of_the_added_Ce": "N at 2.17, N at 2.18, N at 2.19, N at 2.30, N at 2.62, N at 2.64 Å", "unpaired_electrons_tried_in_either_method": [0], "starts": {"HSE06": 1, "r²SCAN": 8}, "largest_force_ev_per_angstrom": 0.043, "relaxed_positions_of_atoms_that_moved_over_0.15_angstrom": {"N1": [2.97, 2.46, 8.3], "N15": [7.67, 5.81, 0.38], "N17": [4.71, 0.56, 9.82], "N22": [6.71, 2.49, 10.01], "N27": [8.75, 7.69, 9.74], "N29": [7.96, 3.98, 2.25], "N35": [4.32, 3.14, 0.32], "N36": [1.67, 2.3, 0.61], "N46": [8.61, 1.04, 8.59], "N59": [5.48, 5.17, 2.88], "Si67": [7.71, 6.35, 9.39], "Si87": [2.74, 3.71, 0.45], "Si102": [5.48, 1.92, 0.15], "Si104": [8.91, 5.13, 1.31], "Ce112": [5.91, 4.58, 0.7]}}, {"charge": "−1", "unpaired_electrons": 1, "carriers": "on or beside the defect", "lowest_of_the_charges_tried_at_fermi_levels": "above 1.98 eV", "formation_energy_in_r2scan_ev": 1.25, "correction_included_in_hse06_ev": -0.11, "bonds_of_the_added_Ce": "N at 2.26, N at 2.30, N at 2.39, N at 2.41, N at 2.65, N at 2.65 Å", "atoms_with_most_spin": [{"atom": "Ce112", "spin": 0.99}], "unpaired_electrons_tried_in_either_method": [1], "starts": {"HSE06": 1, "r²SCAN": 8}, "largest_force_ev_per_angstrom": 0.037, "relaxed_positions_of_atoms_that_moved_over_0.15_angstrom": {"N1": [2.96, 2.46, 8.26], "N13": [9.71, 6.58, 2.01], "N15": [7.91, 6.07, 0.42], "N22": [6.7, 2.42, 9.95], "N27": [8.74, 7.8, 9.63], "N29": [7.99, 4.0, 2.24], "N35": [4.3, 3.11, 0.31], "N36": [1.67, 2.29, 0.61], "N59": [5.49, 5.18, 2.86], "Si67": [7.76, 6.41, 9.36], "Si87": [2.76, 3.7, 0.46], "Si88": [8.92, 7.69, 0.82], "Si102": [5.46, 1.95, 0.14], "Si104": [8.99, 5.15, 1.35], "Ce112": [6.02, 4.62, 0.58]}}]}